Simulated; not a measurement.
{"formula": "CdCoP2O7", "space_group": "P1", "property": "altermagnetism and spin splitting", "method": {"name": "r²SCAN+U (U = 2.3 eV on Co)", "program": "dft", "known_error": "Its classing of a given order agreed with a second analysis for all 137 antiferromagnets in our tests, so it is as sure as the calculated order and structure."}, "notes": ["In the calculated order, spins are opposed in all of the Co–Co pairs at 4.54 Å and in none at 5.41 Å. The real crystal's pattern can be another.", "The remaining notes are on the crystal's structure and ground state.", "In our tests on oxides, the gap in r²SCAN with a U missed measured ones by 0.5 eV on average, and was about as often too wide as too narrow.", "r²SCAN+U can choose the wrong magnetic order, or give one to a crystal that really has none.", "With a U, an order of the d orbitals can distort a crystal far more than it really does."], "values": {"is_altermagnet": false, "largest_spin_moment_within_a_sphere_μB": 2.65}, "structure": {"cell": {"a": 4.541, "b": 5.408, "c": 5.429, "alpha": 104.21, "beta": 96.91, "gamma": 97.08}, "sites": [["Cd", "1a", 0, 0, 0], ["Co", "1a", 0.994, 0.6149, 0.3856], ["P", "1a", 0.4075, 0.5109, 0.9202], ["P", "1a", 0.5837, 0.0827, 0.4943], ["O", "1a", 0.2095, 0.4094, 0.0946], ["O", "1a", 0.2422, 0.6493, 0.7494], ["O", "1a", 0.288, 0.9333, 0.3361], ["O", "1a", 0.4941, 0.249, 0.754], ["O", "1a", 0.7045, 0.6681, 0.0683], ["O", "1a", 0.7504, 0.2552, 0.3574], ["O", "1a", 0.7809, 0.9077, 0.5947]], "relaxed_in": "r²SCAN+U (U = 2.3 eV on Co)", "starting_structure": "a calculated one from the Open Quantum Materials Database"}, "ground_state": {"method": "r²SCAN+U", "program": "dft", "energy_above_hull_meV_per_atom": 1, "magnetic_order": "antiferromagnetic"}, "notes_on_the_results": {"notes": ["It isn't an altermagnet, since a translation takes one spin's atoms to the other's, which makes the two spins' bands the same at every k-point. None of the orders that were searched is one.", "The remaining notes are on the crystal's structure and ground state.", "The crystal's structure is within 0.1 Å of space group C2.", "The crystal's relaxation began in space group C2 with 11 atoms in the primitive cell, and didn't keep that symmetry."]}}